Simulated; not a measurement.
{"title": "On fluorinated wurtzite ZnO(10-10), with 11.9 F per nm², one Zn atom takes 1 N₂H₄", "sort": "ligand addition", "process": "A model of a step in thermal atomic layer etching. Materials and reagents are varied systematically, so this pair needn't be a known or workable etch.", "surface": "fluorinated wurtzite ZnO(10-10), with 11.9 F per nm². The reacting atom is one of the top Zn atoms, chosen for its bonds to F. It starts with 4 F and 1 O as neighbours, of which no F is terminal.", "notation": "Each energy is that of its equation's right side less the left, so it's negative where energy is released. What isn't in square brackets is a gas.", "series": [{"series": "On fluorides and fluorinated surfaces, a metal atom takes 1 N₂H₄", "what_changes": "the surface", "here": "fluorinated wurtzite ZnO(10-10), with 11.9 F per nm²"}, {"series": "On fluorinated wurtzite ZnO(10-10), with 11.9 F per nm², one Zn atom takes 1 of a neutral base", "what_changes": "the ligand", "here": "N₂H₄"}, {"series": "On fluorinated wurtzite ZnO(10-10), with 11.9 F per nm², one Zn atom takes one N₂H₄ after another", "what_changes": "their number", "here": 1}], "method": {"slab": "The slab was cut from the bulk crystal, with 4 bilayers, of which the lowest 2 are held. Some of the top layer's O were each exchanged for two F, at places that were sought with the learned potential PET-MAD and ranked in r²SCAN+rVV10. That layer is an oxyfluoride, with about a quarter of the F below the surface. Its back has the same ending, which is held too. For this record DFT relaxed all but the 72 held atoms of the slab's 144 (Zn₆₄O₄₈F₃₂), in a periodic cell of 12.23 by 12.23 Å at 116° (1.34 nm²) that is 32.5 Å high.", "dft": "Plane-wave PAW DFT in our DFT code, with a cutoff of 570 eV (around which the plane waves fade out), the Γ point alone, Gaussian smearing of 0.02 eV and a dipole correction. Each gas is one molecule in a box, at the same cutoff. Structures were converged on r²SCAN+rVV10's own forces, to 0.03 eV/Å unless a doubt says otherwise, by our optimiser, in which a learned potential only chooses the next point. Each energy is then a single point with a search for lower electronic states, magnetic ones included. The values in HSE06-D3(BJ), rev-vdW-DF2, RPBE and ωB97M-V are such single points on r²SCAN+rVV10's structures, and not those methods' own minima or saddles. RPBE has no dispersion term, so can put a state that dispersion binds, as it does a large adsorbed molecule, far too high.", "search": "Each changed surface was searched with the potential PET-MAD-S 1.6, learned from r²SCAN without spin, with D3(BJ) added, in 144 to 624 relaxations from random starts, short hot dynamics, ligands placed anew and hops of anions. Only forms in which every ligand is whole and bonded to the reacting atom, and no other metal atom has moved by over 1.6 Å, were counted. Those counts include a deeper search, from new starts and with more moves of anions, for the surface without its Zn atom and 2 F. The vacancy was also searched without the limit on moves, which gained 0.1 eV at most. More starts were then made from these states' forms and their relatives' (with other ligands, or more or fewer, on this slab or a like one), and most were first relaxed and ranked with a second learned potential. Such a start led DFT to the given form of [the surface with 1 N₂H₄ on its Zn atom]. This record's counts and times leave out that ranking, and the starts that weren't kept. Molecules' shapes and spins were searched with the learned potential OrbMol-v2. DFT relaxed the lowest one or few of each, and its own lowest is given. A lower form may exist."}, "known_errors": ["This sort of step hasn't been checked against measurements on surfaces.", "A search with twice the effort and another seed led DFT to a form of one of the changed surfaces over 0.1 eV lower in 11 of 46 repeated cases (by up to 1.33 eV). Those repeats were made without any deeper search. On halides, slabs with 1.5 to 2.1 times the atoms changed 12 cases' energies by 0.076 eV on average (2.1% of their mean size), and by at most 0.22. VASP, on the same structures and where it found the same total moments, changed 26 cases' energies by 0.035 eV on average (1.3% of their mean size), and by at most 0.18. A finer k-mesh changed 24 cases' energies by 0.007 eV on average (0.2% of their mean size), and by at most 0.08.", "With two or more ligands on the atom, one search alone can miss a far lower form. ", "Molecules and crystals passed our check of the changes between like cases, against measured or tabulated enthalpies, which include the vibrations that these energies lack. r²SCAN+rVV10's mean errors, with their shares of the enthalpies' mean size, were 0.17 eV (5%) for 19 sublimations of halides, 0.10 eV (9%) for 13 gaseous dimers and adducts, 0.31 eV (33%) for 9 gas reactions that each exchange two to four F for Cl (half of it from InF₃ alone) and 0.33 eV (35%) for 4 reactions that form gaseous acetylacetonates. In the first two groups its values mostly lie above the enthalpies. On r²SCAN+rVV10's structures the four shares were 4, 8, 50 and 52% in HSE06-D3(BJ); 11, 10, 39 and 46% in rev-vdW-DF2; 43, 42, 41 and 53% in RPBE; 4, 5, 35 and 24% in ωB97M-V.", "Energies are electronic ones, extrapolated to no smearing, with no zero-point, thermal or entropy terms and no spin–orbit coupling. They hold for this slab and coverage, and the slab's size wasn't varied for this case.", "These are differences between minima. No barrier was calculated, nor any decomposition of the ligands, and each gas is the one written molecule, though some would condense or form larger ones."], "values": [{"quantity": "energy to take up the last ligand", "definition": "[the starting surface] + N₂H₄ → [the surface with 1 N₂H₄ on its Zn atom]", "eV": {"r²SCAN+rVV10": -1.93, "HSE06-D3(BJ)": -1.61, "rev-vdW-DF2": -1.52, "RPBE": -0.42, "ωB97M-V": -1.78}, "agreement": "The 4 methods with dispersion agree on the sign, and span 0.41 eV, or 21% of r²SCAN+rVV10's value. RPBE, without dispersion, has the same sign as r²SCAN+rVV10."}, {"quantity": "energy for the atom to leave with its ligands", "definition": "[the surface with 1 N₂H₄ on its Zn atom] → [the surface without its Zn atom and 2 F] + ZnF₂(N₂H₄)", "eV": {"r²SCAN+rVV10": 3.58, "HSE06-D3(BJ)": 3.17, "rev-vdW-DF2": 2.8, "RPBE": 1.13, "ωB97M-V": 3.42}, "agreement": "The 4 methods with dispersion agree on the sign, and span 0.78 eV, or 22% of r²SCAN+rVV10's value. RPBE, without dispersion, has the same sign as r²SCAN+rVV10."}, {"quantity": "energy for the atom to leave as its plain halide", "definition": "[the starting surface] → [the surface without its Zn atom and 2 F] + ZnF₂", "eV": {"r²SCAN+rVV10": 2.76, "HSE06-D3(BJ)": 2.6, "rev-vdW-DF2": 2.21, "RPBE": 1.41, "ωB97M-V": 2.68}, "agreement": "The 4 methods with dispersion agree on the sign, and span 0.55 eV, or 20% of r²SCAN+rVV10's value. RPBE, without dispersion, has the same sign as r²SCAN+rVV10."}, {"quantity": "energy of the whole removal from this site", "definition": "[the starting surface] + N₂H₄ → [the surface without its Zn atom and 2 F] + ZnF₂(N₂H₄)", "eV": {"r²SCAN+rVV10": 1.65, "HSE06-D3(BJ)": 1.57, "rev-vdW-DF2": 1.28, "RPBE": 0.71, "ωB97M-V": 1.64}, "agreement": "The 4 methods with dispersion agree on the sign, and span 0.37 eV, or 22% of r²SCAN+rVV10's value. RPBE, without dispersion, has the same sign as r²SCAN+rVV10."}], "notes": ["With 1 N₂H₄, 1 of the surface's own O has changed site. That state's energy includes this, on which the methods can differ much.", "Around the vacancy, 1 of the surface's own O has changed site. That state's energy includes this, on which the methods can differ much."], "states": {"about": "All of these are r²SCAN+rVV10's, unless a key names another method. An atom's number is its place in the cell, and a bonded neighbour is any atom within about 1.3 times the sum of the covalent radii. A slab's gap and edges are those of the whole thin slab at its k-points, surface states and underside included, so they aren't the material's own. Where a molecule has no bound empty level, its LUMO is a state of its box. The dipole is the whole cell's, and is positive where its positive end is on top. Numbers differ from state to state. Positions are those of the reacting atom, its ligands and their bonded neighbours, or of the atoms around a vacancy, with the vacuum along +z.", "each": [{"state": "the starting surface", "formula": "Zn₆₄O₄₈F₃₂", "bonded_neighbours_Å": {"Zn131": "F139 1.92, F144 1.94, F122 2.08, F107 2.23, O117 2.01"}, "bonds_that_tie_it_to_the_surface_Å": {"Zn131": [1.92, 1.94, 2.01, 2.08, 2.23]}, "bader_charges_e": {"Zn131": 1.46}, "gap_eV": {"r²SCAN+rVV10": 1.79, "HSE06-D3(BJ)": 3.08}, "band_edges_from_the_vacuum_eV": {"r²SCAN+rVV10": {"highest_filled": -7.93, "lowest_empty": -6.14}, "HSE06-D3(BJ)": {"highest_filled": -8.88, "lowest_empty": -5.8}}, "dipole_e_Å": -0.04, "positions_Å": "F107 -1.09 4.79 15.83; O117 0.61 7.13 16.27; F122 1.87 4.48 16.88; Zn131 0.19 5.58 17.47; F139 -0.90 4.21 18.26; F144 0.99 6.71 18.82"}, {"state": "the surface with 1 N₂H₄ on its Zn atom", "formula": "Zn₆₄N₂H₄O₄₈F₃₂", "other_starts_relaxed_by_dft_lie_higher_by_eV": [0.38, 0.38, 0.67, 0.67], "bonded_neighbours_Å": {"Zn131": "F144 1.91, F139 1.96, F122 2.02, F106 2.10, N145 2.08"}, "bonds_that_tie_it_to_the_surface_Å": {"Zn131": [1.91, 1.96, 2.02, 2.1]}, "ligands'_bonds_to_metal_atoms_Å": ["N₂H₄: N145–Zn131 2.08, N146–Zn136 2.06"], "rise_from_its_starting_place_Å": 0.13, "bader_charges_e": {"Zn131": 1.46, "N145": -0.75, "sum over the ligands": 0.24}, "gap_eV": {"r²SCAN+rVV10": 1.82, "HSE06-D3(BJ)": 3.12}, "band_edges_from_the_vacuum_eV": {"r²SCAN+rVV10": {"highest_filled": -6.83, "lowest_empty": -5.0}, "HSE06-D3(BJ)": {"highest_filled": -7.76, "lowest_empty": -4.64}}, "dipole_e_Å": 0.8, "positions_Å": "F106 0.53 7.06 15.97; F122 1.87 4.59 16.85; Zn131 0.38 5.74 17.60; Zn136 -1.61 2.46 17.37; F139 -1.46 6.41 17.52; F144 1.10 7.21 18.58; N145 -0.08 4.26 18.99; N146 -1.47 3.86 18.88; H147 0.12 4.59 19.93; H148 0.47 3.42 18.80; H149 -2.04 4.69 18.75; H150 -1.78 3.35 19.70"}, {"state": "N₂H₄", "formula": "N₂H₄", "other_starts_relaxed_by_dft_lie_higher_by_eV": [0.12], "bader_charges_e": {"N1": -0.69}}, {"state": "the surface without its Zn atom and 2 F", "formula": "Zn₆₃O₄₈F₃₀", "other_starts_relaxed_by_dft_lie_higher_by_eV": [0.12, 0.54, 0.57], "bonded_neighbours_Å": {"F141": "Zn113 2.04, Zn101 2.05, Zn132 2.16", "F122": "Zn110 1.92, Zn115 1.98", "Zn113": "O126 1.84, O97 1.94, F124 1.99, F141 2.04", "Zn112": "O127 1.84, O95 1.94, F124 1.99, F106 2.04", "Zn101": "O99 1.93, O79 1.94, O76 1.96, F141 2.05", "Zn135": "O128 1.86, O120 1.96, F139 1.93, F106 2.23", "Zn91": "O78 1.94, O96 1.94, O76 1.95, F106 2.04", "O117": "Zn90 1.93, Zn109 1.94, Zn132 1.97, Zn130 2.05"}, "gap_eV": {"r²SCAN+rVV10": 1.8, "HSE06-D3(BJ)": 3.09}, "dipole_e_Å": 0.03, "positions_Å": "Zn91 -0.54 4.08 14.19; Zn101 1.22 6.85 14.25; Zn112 -2.98 5.39 16.13; Zn113 -1.09 8.41 16.19; O117 2.30 10.07 16.04; F122 2.46 4.15 17.10; Zn135 -1.55 2.36 17.23; F141 0.70 7.43 16.14"}, {"state": "ZnF₂(N₂H₄)", "formula": "ZnN₂H₄F₂", "bonded_neighbours_Å": {"Zn1": "F3 1.76, F2 1.78, N4 2.12"}, "bader_charges_e": {"Zn1": 1.35, "F2": -0.74, "F3": -0.73, "N4": -0.75}, "homo_lumo_gap_eV": {"r²SCAN+rVV10": 5.86, "HSE06-D3(BJ)": 6.72}, "positions_Å": "Zn1 7.81 6.74 8.17; F2 8.42 6.21 6.59; F3 7.16 6.50 9.79; N4 7.91 8.81 7.74; N5 8.97 9.00 6.79; H6 8.12 9.35 8.57; H7 7.01 9.14 7.39; H8 9.00 8.15 6.24; H9 8.77 9.78 6.19"}, {"state": "ZnF₂", "formula": "ZnF₂", "bonded_neighbours_Å": {"Zn1": "F3 1.71, F2 1.71"}, "bader_charges_e": {"Zn1": 1.36, "F3": -0.68}}]}, "run_times": ["r²SCAN+rVV10 relaxation in our DFT code, with the learned potential PET-MAD choosing the steps, 13 runs (141 to 150 atoms): 41 to 488 s each on 16 vCPUs (AMD EPYC, AMD EPYC 9755, Intel Xeon, Intel Xeon 6975P-C).", "r²SCAN+rVV10 single point in our DFT code, with a search for lower electronic states, 13 runs (141 to 150 atoms): 67 to 368 s each on 16 vCPUs (AMD EPYC, AMD EPYC 9755, Intel Xeon, Intel Xeon 6975P-C).", "search for low forms with the learned potential PET-MAD and D3(BJ), 6 runs (141 to 150 atoms): 1,635 to 4,819 s each on 16 vCPUs (AMD EPYC).", "search for low forms with the learned potential PET-MAD and D3(BJ) (144 atoms): 1,918 s on 32 vCPUs (AMD EPYC).", "rev-vdW-DF2 single point in our DFT code, with a search for lower electronic states, 4 runs (141 to 150 atoms): 48 to 162 s each on 16 vCPUs (AMD EPYC, AMD EPYC 9755, Intel Xeon 6975P-C).", "RPBE single point in our DFT code, with a search for lower electronic states, 4 runs (141 to 150 atoms): 33 to 105 s each on 16 vCPUs (AMD EPYC, AMD EPYC 9755, AMD EPYC 9R45).", "HSE06-D3(BJ) single point in our DFT code, with a search for lower electronic states (144 atoms): 15 s on one H200.", "ωB97M-V single point in our DFT code, with a search for lower electronic states (144 atoms): 29 s on one H200.", "HSE06-D3(BJ) single point in our DFT code, with a search for lower electronic states (150 atoms): 18 s on one H100.", "ωB97M-V single point in our DFT code, with a search for lower electronic states (150 atoms): 35 s on one H100.", "search for a molecule's low forms with the learned potential OrbMol-v2, 3 runs (3 to 9 atoms): 10 to 29 s each on 8 vCPUs (AMD EPYC, Intel Xeon).", "r²SCAN+rVV10 relaxation of a molecule in our DFT code, with the learned potential OrbMol-v2 choosing the steps, 4 runs (3 to 9 atoms): 16 to 35 s each on 16 vCPUs (AMD EPYC).", "r²SCAN+rVV10 single point of a molecule in our DFT code, with a search for lower electronic states, 4 runs (3 to 9 atoms): 27 to 119 s each on 8 vCPUs (AMD EPYC, Intel Xeon).", "rev-vdW-DF2 single point of a molecule in our DFT code, with a search for lower electronic states, 3 runs (3 to 9 atoms): 16 to 94 s each on 8 vCPUs (AMD EPYC, Intel Xeon).", "RPBE single point of a molecule in our DFT code, with a search for lower electronic states, 3 runs (3 to 9 atoms): 10 to 47 s each on 8 vCPUs (AMD EPYC, Intel Xeon).", "HSE06-D3(BJ) single point of a molecule in our DFT code, with a search for lower electronic states, 2 runs (3 to 6 atoms): 21 to 22 s each on 8 vCPUs (AMD EPYC).", "ωB97M-V single point of a molecule in our DFT code, with a search for lower electronic states, 2 runs (3 to 6 atoms): 60 to 74 s each on 8 vCPUs (AMD EPYC).", "HSE06-D3(BJ) single point in our DFT code, with a search for lower electronic states, 2 runs (141 atoms): 345 to 509 s each on 16 vCPUs (AMD EPYC, Intel Xeon).", "ωB97M-V single point in our DFT code, with a search for lower electronic states, 2 runs (141 atoms): 937 to 1,202 s each on 16 vCPUs (AMD EPYC).", "HSE06-D3(BJ) single point of a molecule in our DFT code, with a search for lower electronic states (9 atoms): 35 s on 16 vCPUs (AMD EPYC).", "ωB97M-V single point of a molecule in our DFT code, with a search for lower electronic states (9 atoms): 156 s on 16 vCPUs (Intel Xeon)."]}